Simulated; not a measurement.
{"formula": "TiWMn2", "space_group": "Fm-3m", "property": "plasma frequency and Fermi velocity", "method": {"name": "r²SCAN", "program": "The DFT code and BoltzTraP2 26.3.1", "known_error": "In our tests on 28 metals, its plasma frequencies missed the measured ones by 13% in the median and were mostly too high, most of all in the magnets Fe and FeSn, at 1.7 and 2.6 times the measured."}, "notes": ["BoltzTraP2 interpolated the bands from 2024 irreducible k-points. The sums over the Fermi surface are at 300 K, without spin–orbit coupling. The plasma frequency is Drude's, unscreened. All electrons are taken to have one mean free path λ, which isn't calculated. Correlations that make electrons heavier are left out."], "values": {"plasma_frequency_eV": 3.66, "rms_fermi_velocity_1e5_m_per_s": 5.13, "resistivity_times_mean_free_path_1e-16_ohm_m2": 20.3}, "structure": {"cell": {"a": 5.927}, "sites": [["Ti", "4a", 0, 0, 0], ["W", "4b", 0.5, 0.5, 0.5], ["Mn", "8c", 0.25, 0.25, 0.25]], "relaxed_in": "r²SCAN", "starting_structure": "a calculated one from the Open Quantum Materials Database"}, "ground_state": {"method": "r²SCAN", "program": "dft", "energy_above_hull_meV_per_atom": 26, "magnetic_order": "none"}, "notes_on_the_results": {"notes": ["On their own k-mesh, these sums have 0.25 states per eV and atom at the Fermi level."]}, "run_times": {"this_property": ["r²SCAN single point with band energies, 8 runs (4 atoms, 1,024 k-points): from 6 s (bands at 56 k-points) to 13 s (bands at 816 k-points) on 4 vCPUs (AMD EPYC), summing to 74 s.", "r²SCAN single point with band energies (4 atoms, 1,024 k-points, bands at 2,024 k-points): 10 s on 16 vCPUs (AMD EPYC).", "BoltzTraP2, band interpolation and Boltzmann transport, 5 runs (4 atoms, 4 bands): from 8 s (56 irreducible k-points) to 69 s (2,024 irreducible k-points) on 4 vCPUs (AMD EPYC), summing to 1.9 min.", "Together these used 15 vCPU-minutes."]}}